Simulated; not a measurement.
{"formula": "Ba2Mg3Ga2", "space_group": "C2/m", "property": "magnetic moments under pressure", "method": {"name": "r²SCAN, from cells of slightly less and more volume with the shape and atoms relaxed, at 0 K", "program": "dft", "known_error": "In our tests of r²SCAN on three strongly magnetic metals, the net moment's fall with pressure was within 12% of the measured one in two of them, but three times too small in YFe₂, and in 29 crystals whose d ln m/d ln V was 1 or more, another meta-GGA found no magnetic order in half, and typically differed by a factor of two in the rest."}, "caution": "The crystal's structure or ground state is in some doubt; see the notes after the results.", "structure": {"cell": {"a": 12.585, "b": 4.635, "c": 8.263, "beta": 120.14}, "sites": [["Ba", "4i", 0.3674, 0, 0.2308], ["Mg", "2a", 0, 0, 0], ["Mg", "4i", 0.1495, 0, 0.4243], ["Ga", "4i", 0.3556, 0, 0.7937]], "relaxed_in": "r²SCAN", "starting_structure": "a calculated one from the Alexandria database"}, "values": {"log_moment_slope_with_log_volume": 0.38, "hydrostatic_bulk_modulus_GPa": 29.4}, "ground_state": {"method": "r²SCAN", "program": "dft", "energy_above_hull_meV_per_atom": 60, "magnetic_order": "ferromagnetic", "kind_of_order_is_decided_in_this_method": false}, "notes_on_the_results": {"notes": ["With 2% less and more volume (steps of 0.02 in ln V), and the shape and atoms relaxed, in the same magnetic order, the pressure changes by +0.61 and −0.57 GPa, which is a bulk modulus of 29.4 GPa. Each 1% of volume changes a by 0.36%, b by 0.26% and c by 0.35%, and the angles too.", "The integral of the spin density's size, which is 0.10 μB per atom, changes by −0.69% when squeezed and by +0.81% when stretched, so d ln m/d ln V is 0.38. The net moment changes by +0.004 and −0.004 μB per formula unit.", "The remaining notes are on the crystal's structure and ground state.", "The magnetic order is undecided, since a rougher run with opposed spins, which are slight within the atomic spheres, ended near or below parallel spins and wasn't followed up. DFT often gives a metal weak moments that the real one lacks, so this one's may not be real."]}, "run_times": {"this_property": ["r²SCAN relaxation in a fixed cell, 7 runs (7 atoms, 450 k-points, spin-polarised): from 24 s to 71 s (both of those: 3 steps) on 16 vCPUs, summing to 4.8 min."]}}